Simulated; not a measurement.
{"material": "Sb(0001) on Ti₂N(111) (anti-rutile structure)", "family": "metal films on ceramics with which they would react", "design": {"metal": "Sb(0001)", "substrate": "Ti2N(111)"}, "interface": "Sb(0001) on Ti₂N(111) (anti-rutile structure)", "metal_structure": "α-arsenic", "model": "A clean film on a clean face, at 0 K. It is strained to a common cell with at least six of its atoms to a layer, and never to a smaller one or a multiple of that, even where the two lattices match, so it usually meets the face at many different sites. The work of adhesion is the work to part them, or twice the metal's surface energy if that is less. The contact angle follows from it by the Young–Dupré equation.", "method": "r²SCAN+rVV10 with PAW at 450 eV, in the DFT code. The learned potential PET-MAD searched for the face's reconstruction and the film's placing, and DFT relaxed the lowest that it found, with the ceramic's lower half held and the film's outer layers rigid. There is no dipole correction. Each material's crystal and surface energy, and an insulator's band edges, were calculated once beforehand, and aren't among this design's timed runs.", "check_against_measurements": {"summary": "This method failed its check. On 45 pairs that would react, changes in the work of adhesion were 1.3 J/m² from those of liquid drops, mostly read at second hand, where 0.45 was allowed and predicting none gives 0.94. Under half of the large changes had the right sign. The drops' works were divided by 0.78, for temperature. A real drop lies on the products of its reaction, while this film lies on the unreacted crystal. The angle was not scored, and the height and any barrier are unchecked.", "properties": {}}, "caution": "Some of these results are doubtful; see the notes after them.", "work_of_adhesion_J_per_m2": 0.6, "work_to_part_J_per_m2": 1.36, "work_to_part_before_sides_relax_J_per_m2": 2.3, "work_to_part_by_PET_MAD_J_per_m2": 1.03, "given_back_as_sides_relax_J_per_m2": {"film": 0.66, "ceramic": 0.28}, "contact_angle_degrees": 0, "metal_surface_energy_J_per_m2": 0.3, "ceramic_surface_energy_mean_of_both_faces_J_per_m2": 2.54, "first_layer_above_highest_ceramic_atom_angstrom": 2.23, "first_layer_to_nearest_ceramic_atom": {"Sb–Ti": {"least_angstrom": 2.63, "mean_angstrom": 2.85, "film_atoms": 8, "film_atoms_near_the_least": 5, "near_means_within_angstrom": 0.35}, "Sb–N": {"least_angstrom": 3.21, "mean_angstrom": 3.4, "film_atoms": 8, "film_atoms_near_the_least": 7, "near_means_within_angstrom": 0.35}}, "in_the_top_angstrom_of_a_cell_of_the_bare_face": "2 N and 4 Ti", "area_angstrom2": 128.4, "film_principal_strains": [0.0409, -0.0494], "angle_as_laid_between_film_shortest_in_plane_bond_and_face_shortest_repeat_degrees": 9.5, "k_mesh": [3, 2, 1], "crystals": ["Ti₂N is indexed in P42/mnm, with a = 4.925 Å, c = 3.019 Å, as DFT relaxed it. It started from the Crystallography Open Database's entry 1100031, which PET-MAD relaxed first.", "Sb is indexed in R-3m, with a = 4.328 Å, c = 11.344 Å, as DFT relaxed it. It started from the Crystallography Open Database's entry 9009655, which PET-MAD relaxed first."], "structure_relaxed_by_PET_MAD": {"cell_angstrom": [[-2.622, 11.114, 0.0], [-11.553, 0.0, 0.0], [0.0, 0.0, 29.791]], "elements": ["Ti", "Ti", "Ti", "Ti", "Ti", "Ti", "Ti", "Ti", "Ti", "Ti", "Ti", "Ti", "N", "N", "N", "N", "Ti", "Ti", "Ti", "Ti", "N", "N", "N", "N", "Ti", "Ti", "Ti", "Ti", "N", "N", "N", "N", "Ti", "Ti", "Ti", "Ti", "Ti", "Ti", "Ti", "Ti", "Ti", "Ti", "Ti", "Ti", "N", "N", "N", "N", "Ti", "Ti", "Ti", "Ti", "Ti", "Ti", "Ti", "Ti", "Ti", "Ti", "Ti", "Ti", "N", "N", "N", "N", "Ti", "Ti", "Ti", "Ti", "N", "N", "N", "N", "Ti", "Ti", "Ti", "Ti", "Ti", "Ti", "Ti", "Ti", "Ti", "Ti", "Ti", "Ti", "N", "N", "N", "N", "Ti", "Ti", "Ti", "Ti", "N", "N", "N", "N", "Sb", "Sb", "Sb", "Sb", "Sb", "Sb", "Sb", "Sb", "Sb", "Sb", "Sb", "Sb", "Sb", "Sb", "Sb", "Sb", "Sb", "Sb", "Sb", "Sb", "Sb", "Sb", "Sb", "Sb", "Sb", "Sb", "Sb", "Sb", "Sb", "Sb", "Sb", "Sb", "Sb", "Sb", "Sb", "Sb", "Sb", "Sb", "Sb", "Sb", "Sb", "Sb", "Sb", "Sb", "Sb", "Sb", "Sb", "Sb"], "positions_angstrom": [[-7.024, 7.767, 5.558], [-2.825, 2.21, 5.558], [-12.801, 7.767, 5.558], [-8.602, 2.21, 5.558], [-4.102, 8.171, 5.78], [-11.456, 2.614, 5.78], [-9.879, 8.171, 5.78], [-5.68, 2.614, 5.78], [-5.883, 10.481, 5.756], [-1.684, 4.924, 5.756], [-11.659, 10.481, 5.756], [-7.46, 4.924, 5.756], [-8.65, 6.56, 5.5], [-4.451, 1.003, 5.5], [-2.874, 6.56, 5.5], [-10.228, 1.003, 5.5], [-2.934, 10.905, 5.914], [-10.287, 5.348, 5.914], [-8.71, 10.905, 5.914], [-4.511, 5.348, 5.914], [-5.776, 8.736, 6.795], [-1.577, 3.179, 6.795], [-11.552, 8.736, 6.795], [-7.353, 3.179, 6.795], [-8.59, 6.606, 7.736], [-4.391, 1.049, 7.736], [-2.814, 6.606, 7.736], [-10.167, 1.049, 7.736], [-2.904, 10.907, 7.95], [-10.258, 5.35, 7.95], [-8.68, 10.907, 7.95], [-4.482, 5.35, 7.95], [-5.704, 7.018, 7.94], [-1.505, 1.461, 7.94], [-11.48, 7.018, 7.94], [-7.281, 1.461, 7.94], [-7.427, 9.274, 7.915], [-3.228, 3.717, 7.915], [-13.203, 9.274, 7.915], [-9.004, 3.717, 7.915], [-4.554, 9.689, 8.15], [-11.908, 4.132, 8.15], [-10.331, 9.689, 8.15], [-6.132, 4.132, 8.15], [-7.354, 7.538, 9.091], [-3.155, 1.981, 9.091], [-13.13, 7.538, 9.091], [-8.931, 1.981, 9.091], [-2.753, 10.918, 10.026], [-10.12, 5.37, 10.02], [-8.523, 10.889, 10.014], [-4.338, 5.363, 10.016], [-7.206, 5.916, 10.387], [-3.018, 0.355, 10.386], [-1.429, 5.922, 10.398], [-8.798, 0.356, 10.374], [-9.076, 8.042, 10.146], [-4.868, 2.492, 10.158], [-3.285, 8.054, 10.16], [-10.625, 2.506, 10.195], [-4.45, 9.754, 10.236], [-11.803, 4.199, 10.252], [-10.236, 9.745, 10.221], [-6.019, 4.196, 10.252], [-6.191, 8.632, 10.387], [-1.984, 3.074, 10.367], [-11.974, 8.622, 10.399], [-7.753, 3.063, 10.388], [-9.074, 6.459, 11.397], [-4.863, 0.871, 11.383], [-3.288, 6.469, 11.393], [-10.643, 0.902, 11.424], [-4.354, 9.698, 12.286], [-11.716, 4.109, 12.316], [-10.167, 9.673, 12.268], [-5.922, 4.109, 12.312], [-7.047, 10.382, 12.628], [-2.851, 4.842, 12.549], [-12.825, 10.411, 12.621], [-8.621, 4.8, 12.537], [-5.069, 6.875, 12.403], [-0.894, 1.346, 12.361], [-10.848, 6.9, 12.421], [-6.643, 1.323, 12.342], [-6.062, 8.636, 12.476], [-1.954, 3.084, 12.425], [-11.898, 8.647, 12.49], [-7.641, 3.05, 12.507], [-7.747, 7.55, 12.63], [-3.62, 1.993, 12.662], [-2.004, 7.555, 12.715], [-9.367, 1.998, 12.717], [-2.619, 0.291, 12.592], [-12.587, 5.817, 12.601], [-8.348, 0.289, 12.524], [-6.815, 5.82, 12.602], [-4.017, 9.597, 15.089], [-4.432, 5.328, 14.832], [-5.3, 1.518, 14.934], [-8.996, 8.736, 14.662], [-8.966, 4.46, 15.256], [-12.008, 11.385, 15.314], [-12.428, 7.134, 15.44], [-0.901, 2.77, 15.124], [-5.695, 7.555, 16.166], [-6.331, 3.818, 16.535], [-9.463, 10.831, 16.673], [-9.894, 6.724, 16.799], [-10.303, 2.472, 16.921], [-13.378, 9.402, 16.927], [-2.193, 4.964, 16.714], [-2.689, 0.841, 16.462], [-0.372, 0.486, 19.0], [-3.455, 7.432, 19.0], [-3.916, 3.264, 19.0], [-6.998, 10.21, 19.0], [-7.459, 6.043, 19.0], [-7.92, 1.875, 19.0], [-11.003, 8.821, 19.0], [-11.464, 4.653, 19.0], [-4.482, 9.747, 20.51], [-4.943, 5.58, 20.51], [-5.404, 1.412, 20.51], [-8.487, 8.358, 20.51], [-8.948, 4.19, 20.51], [-12.03, 11.136, 20.51], [-12.492, 6.969, 20.51], [-1.4, 2.801, 20.51], [-5.971, 7.895, 22.781], [-6.432, 3.727, 22.781], [-9.514, 10.673, 22.781], [-9.976, 6.506, 22.781], [-10.436, 2.338, 22.781], [-13.519, 9.284, 22.781], [-2.427, 5.116, 22.781], [-2.888, 0.949, 22.781], [-0.372, 0.486, 24.291], [-3.455, 7.432, 24.291], [-3.916, 3.264, 24.291], [-6.998, 10.21, 24.291], [-7.459, 6.043, 24.291], [-7.92, 1.875, 24.291], [-11.003, 8.821, 24.291], [-11.464, 4.653, 24.291]]}, "structure_relaxed_by_DFT": {"cell_angstrom": [[-2.622, 11.114, 0.0], [-11.553, 0.0, 0.0], [0.0, 0.0, 29.791]], "elements": ["Ti", "Ti", "Ti", "Ti", "Ti", "Ti", "Ti", "Ti", "Ti", "Ti", "Ti", "Ti", "N", "N", "N", "N", "Ti", "Ti", "Ti", "Ti", "N", "N", "N", "N", "Ti", "Ti", "Ti", "Ti", "N", "N", "N", "N", "Ti", "Ti", "Ti", "Ti", "Ti", "Ti", "Ti", "Ti", "Ti", "Ti", "Ti", "Ti", "N", "N", "N", "N", "Ti", "Ti", "Ti", "Ti", "Ti", "Ti", "Ti", "Ti", "Ti", "Ti", "Ti", "Ti", "N", "N", "N", "N", "Ti", "Ti", "Ti", "Ti", "N", "N", "N", "N", "Ti", "Ti", "Ti", "Ti", "Ti", "Ti", "Ti", "Ti", "Ti", "Ti", "Ti", "Ti", "N", "N", "N", "N", "Ti", "Ti", "Ti", "Ti", "N", "N", "N", "N", "Sb", "Sb", "Sb", "Sb", "Sb", "Sb", "Sb", "Sb", "Sb", "Sb", "Sb", "Sb", "Sb", "Sb", "Sb", "Sb", "Sb", "Sb", "Sb", "Sb", "Sb", "Sb", "Sb", "Sb", "Sb", "Sb", "Sb", "Sb", "Sb", "Sb", "Sb", "Sb", "Sb", "Sb", "Sb", "Sb", "Sb", "Sb", "Sb", "Sb", "Sb", "Sb", "Sb", "Sb", "Sb", "Sb", "Sb", "Sb"], "positions_angstrom": [[-7.024, 7.767, 5.558], [-2.825, 2.21, 5.558], [-12.801, 7.767, 5.558], [-8.602, 2.21, 5.558], [-4.102, 8.171, 5.78], [-11.456, 2.614, 5.78], [-9.879, 8.171, 5.78], [-5.68, 2.614, 5.78], [-5.883, 10.481, 5.756], [-1.684, 4.924, 5.756], [-11.659, 10.481, 5.756], [-7.46, 4.924, 5.756], [-8.65, 6.56, 5.5], [-4.451, 1.003, 5.5], [-2.874, 6.56, 5.5], [-10.228, 1.003, 5.5], [-2.934, 10.905, 5.914], [-10.287, 5.348, 5.914], [-8.71, 10.905, 5.914], [-4.511, 5.348, 5.914], [-5.776, 8.736, 6.795], [-1.577, 3.179, 6.795], [-11.552, 8.736, 6.795], [-7.353, 3.179, 6.795], [-8.59, 6.606, 7.736], [-4.391, 1.049, 7.736], [-2.814, 6.606, 7.736], [-10.167, 1.049, 7.736], [-2.904, 10.907, 7.95], [-10.258, 5.35, 7.95], [-8.68, 10.907, 7.95], [-4.482, 5.35, 7.95], [-5.704, 7.018, 7.94], [-1.505, 1.461, 7.94], [-11.48, 7.018, 7.94], [-7.281, 1.461, 7.94], [-7.427, 9.274, 7.915], [-3.228, 3.717, 7.915], [-13.203, 9.274, 7.915], [-9.004, 3.717, 7.915], [-4.554, 9.689, 8.15], [-11.908, 4.132, 8.15], [-10.331, 9.689, 8.15], [-6.132, 4.132, 8.15], [-7.354, 7.538, 9.091], [-3.155, 1.981, 9.091], [-13.13, 7.538, 9.091], [-8.931, 1.981, 9.091], [-2.756, 10.925, 10.035], [-10.104, 5.352, 10.03], [-8.541, 10.902, 10.028], [-4.361, 5.409, 10.022], [-7.242, 5.875, 10.331], [-3.05, 0.35, 10.36], [-1.466, 5.876, 10.328], [-8.831, 0.321, 10.366], [-9.051, 8.033, 10.163], [-4.841, 2.508, 10.182], [-3.274, 8.057, 10.158], [-10.626, 2.473, 10.153], [-4.463, 9.753, 10.214], [-11.801, 4.175, 10.21], [-10.233, 9.73, 10.254], [-6.027, 4.191, 10.222], [-6.181, 8.603, 10.366], [-1.971, 3.027, 10.354], [-11.947, 8.586, 10.384], [-7.75, 3.026, 10.361], [-9.057, 6.415, 11.419], [-4.838, 0.891, 11.388], [-3.304, 6.485, 11.412], [-10.642, 0.878, 11.448], [-4.393, 9.718, 12.224], [-11.721, 4.098, 12.232], [-10.126, 9.64, 12.303], [-5.952, 4.099, 12.261], [-7.055, 10.398, 12.623], [-2.848, 4.795, 12.474], [-12.834, 10.313, 12.659], [-8.54, 4.782, 12.658], [-5.032, 6.893, 12.633], [-0.875, 1.322, 12.436], [-10.799, 6.818, 12.461], [-6.63, 1.268, 12.351], [-6.078, 8.649, 12.418], [-1.879, 3.061, 12.435], [-11.829, 8.574, 12.501], [-7.623, 2.998, 12.46], [-7.738, 7.541, 12.629], [-3.597, 2.019, 12.727], [-1.967, 7.49, 12.676], [-9.332, 1.97, 12.638], [-2.634, 0.292, 12.574], [-12.597, 5.78, 12.487], [-8.372, 0.244, 12.59], [-6.775, 5.846, 12.433], [-3.509, 8.84, 14.539], [-4.462, 4.56, 14.6], [-5.425, 0.867, 14.882], [-9.29, 7.989, 14.836], [-10.364, 3.875, 14.56], [-12.299, 10.661, 15.461], [-12.604, 6.499, 15.489], [-1.467, 1.837, 15.372], [-6.459, 7.247, 15.416], [-7.228, 4.452, 15.433], [-9.727, 10.27, 16.621], [-10.139, 5.994, 16.858], [-10.545, 1.878, 16.846], [-13.65, 8.656, 17.055], [-2.423, 4.256, 16.734], [-3.236, -0.056, 16.502], [-0.69, -0.202, 19.027], [-3.773, 6.744, 19.027], [-4.234, 2.576, 19.027], [-7.316, 9.522, 19.027], [-7.777, 5.354, 19.027], [-8.238, 1.187, 19.027], [-11.321, 8.133, 19.027], [-11.782, 3.965, 19.027], [-4.8, 9.059, 20.538], [-5.261, 4.891, 20.538], [-5.722, 0.724, 20.538], [-8.805, 7.67, 20.538], [-9.266, 3.502, 20.538], [-12.348, 10.448, 20.538], [-12.81, 6.28, 20.538], [-1.718, 2.113, 20.538], [-6.289, 7.207, 22.809], [-6.75, 3.039, 22.809], [-9.832, 9.985, 22.809], [-10.293, 5.818, 22.809], [-10.754, 1.65, 22.809], [-13.837, 8.596, 22.809], [-2.745, 4.428, 22.809], [-3.206, 0.261, 22.809], [-0.69, -0.202, 24.319], [-3.773, 6.744, 24.319], [-4.234, 2.576, 24.319], [-7.316, 9.522, 24.319], [-7.777, 5.354, 24.319], [-8.238, 1.187, 24.319], [-11.321, 8.133, 24.319], [-11.782, 3.965, 24.319]]}, "work_of_adhesion_is_capped": "The calculated work to part is larger than the metal's own work of cohesion, so the work of adhesion is the latter. The work to part is the interface's, and a margin of under about 0.1 J/m² doesn't settle which would break first.", "notes_on_the_results": {"warnings": ["The first layer's atoms have moved sideways against one another by 0.9 Å in rms, so that layer has turned or rearranged under the rest of the film, and the results are for that structure. In PET-MAD this placing takes 1.03 J/m² to part, against a median of 1.05 for all 16.", "Relaxed from where they part, the two sides would give 1.46 J/m². The work to part is less, since a side lies lower when it's relaxed as it was first made.", "By PET-MAD's energies of known phases, these two would react, by 0.16 eV an atom. This is their contact before any new phase has grown."]}, "run_times": ["search of a film's placings with PET-MAD (144 atoms): 74 s on 16 vCPUs (Intel Xeon).", "r²SCAN+rVV10 relaxation of a slab, 6 runs (48 to 144 atoms): 48 to 4,329 s each on 16 vCPUs (Intel Xeon)."]}